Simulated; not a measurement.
{"formula": "Fe6Ni5Pd", "space_group": "Cmmm", "property": "orbital make-up of the electronic states", "method": {"name": "r²SCAN, with Löwdin's projections of the states", "program": "our DFT code", "known_error": "In our tests on 61 crystals, our DFT code and VASP agreed within 0.05 eV on a centre and 1 point on a share nine times in ten, but another choice of orbitals often changes a share by 10 to 60% of itself, and typically moves a centre by 0.1 eV, or by 0.3 for an early metal's d and 0.7 for a metal's p."}, "notes": ["Our DFT code projects the states on free atoms' orbitals, made orthogonal by Löwdin's method, and our own script averages over energy, so counts and shares are approximate.", "A shell's centre is the mean energy of the middle 80% of its filled states, over all its element's atoms, and its marks are the means around their 10% and 90% points. Its count includes its share of the bonds, so a formally empty shell has one too.", "Energies are from the Fermi level, and states are counted down to −12 eV. A shell may have gaps between its marks, so its centre is a mean and needn't be a level. Weight in a distant band can pull a mark far out, and the centre too.", "Densities of states are of both spins, and are converged to about 5%, except beside narrow peaks and in dips. Those at the Fermi level are averaged over about 0.1 eV, so beside a steep edge they take in its tail.", "The rest of the states lies in shells that aren't named, such as most elements' outer s, or in no orbital, as between the atoms. Most metals' empty p shells aren't projected on, so their neighbours' counts and shares take in part of that weight.", "The remaining notes are on the crystal's structure and ground state.", "r²SCAN puts the magnetic metals Cr, Fe and Co too low in energy beside many of their compounds, so one that has been made can seem unstable, most of all where that element is among its competing phases.", "r²SCAN can give a metal moments that are too large, or that the real one lacks, and can choose the wrong order."], "structure": {"cell": {"a": 3.584, "b": 10.786, "c": 7.192}, "sites": [["Fe", "4k", 0, 0, 0.2396], ["Fe", "8n", 0, 0.3305, 0.2448], ["Ni", "2b", 0.5, 0, 0], ["Ni", "4i", 0, 0.1668, 0], ["Ni", "4j", 0, 0.1708, 0.5], ["Pd", "2c", 0.5, 0, 0.5]], "relaxed_in": "r²SCAN", "starting_structure": "a calculated one from the Alexandria database"}, "values": {"filled_shells": {"Fe 3d": {"electrons_per_atom": 6.7, "centre_eV": -2.99, "lower_mark_eV": -5.0, "upper_mark_eV": -0.9}, "Ni 3d": {"electrons_per_atom": 8.8, "centre_eV": -2.29, "lower_mark_eV": -4.2, "upper_mark_eV": -1.0}, "Pd 4d": {"electrons_per_atom": 9.3, "centre_eV": -3.9, "lower_mark_eV": -5.5, "upper_mark_eV": -1.5}}, "states_at_the_fermi_level_per_eV_per_atom": 0.6, "mean_states_per_eV_per_atom_in_ranges_from_the_fermi_level": {"−1.5 to 0 eV": 1.31, "−0.3 to 0 eV": 0.69, "0 to 0.3 eV": 0.53, "0 to 1.5 eV": 0.72}, "shares_at_the_fermi_level_percent": {"Fe 3d": 52, "Ni 3d": 26, "Pd 4d": 3, "the rest": 19}, "states_at_the_fermi_level_per_eV_per_atom_of_its_element": {"Fe 3d": 0.63, "Ni 3d": 0.38, "Pd 4d": 0.19}}, "ground_state": {"method": "r²SCAN", "program": "our DFT code", "energy_above_hull_meV_per_atom": 15, "magnetic_order": "ferromagnetic"}, "notes_on_the_results": {"notes": ["Within 1.5 eV of the Fermi level the density of states, per eV and atom and averaged over about 0.1 eV, is highest (2.92) at −1.40 eV. Within 1.5 eV of the Fermi level it is lowest (0.42) at +0.50 eV."]}, "run_times": {"this_property": ["Our DFT code, r²SCAN single point with density of states (12 atoms, 500 k-points, 3,249-point k-mesh for the density of states, spin-polarised): 1.8 min on 16 vCPUs (AMD EPYC)."]}}